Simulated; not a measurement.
{"formula": "Sr2HfMoO6", "space_group": "P2_1/c", "property": "magnetic ordering temperature, exchange couplings and magnons", "method": {"name": "r²SCAN+U (U = 2.7 eV on Mo) fit to collinear orders' energies, with a classical Monte Carlo", "program": "The DFT code and UppASD 6.0.2", "known_error": "On oxides and fluorides with a U it was mostly too low, and came within a quarter of the measured ordering temperature for 7 of 9 in our first test but only 1 of 11 in a second, where it gave 0.1 to 2 times the measured one, and it was far too high for a ferromagnetic iodide."}, "notes": ["These values belong to the calculated collinear order, which may well not be the real one, and another order would have others.", "The couplings are from the energies of collinear orders, with the relaxed crystal held. 17 runs were made, in cells of up to 40 atoms. The k-meshes have 16 to 36 points.", "The model leaves out anisotropy, which can hold a collinear order against a small gain.", "The Curie–Weiss temperature is much rougher than an ordering temperature, and can have the wrong sign where couplings compete.", "A coupling's neighbours are the number of such pairs that an atom of its first site has, on average.", "With the same couplings, quantum spins S would have mean-field and Curie–Weiss temperatures (S + 1)/S times as large as these classical ones.", "With a U the couplings and magnons may still be too strong. Classical spins order too low, which can hide that in the temperature.", "The values leave out spin–orbit coupling.", "The remaining notes are on the crystal's structure and ground state.", "The gap in r²SCAN+U may be too narrow, but a U on Mo or W can also open a gap in a crystal that is really a metal.", "r²SCAN+U can choose the wrong magnetic order, or give one to a crystal that really has none."], "caution": "Some of these results are doubtful; see the notes after them.", "values": {"neel_temperature_K": null, "mean_field_temperature_K": null, "curie_weiss_temperature_K": -16, "model_keeps_the_order": false, "magnon_bandwidth_meV": null, "mean_spins_with_what_they_induce_μB": {"Mo": 2.0}, "chief_couplings": [{"pair": "Mo–Mo", "distance_Å": 5.71, "neighbours": 8, "spins": "half opposed", "J_meV": 1.63}, {"pair": "Mo–Mo", "distance_Å": 5.75, "neighbours": 4, "spins": "opposed", "J_meV": -3.42}, {"pair": "Mo–Mo", "distance_Å": 8.03, "neighbours": 2, "spins": "parallel", "J_meV": -0.87}, {"pair": "Mo–Mo", "distance_Å": 8.13, "neighbours": 2, "spins": "parallel", "J_meV": -0.95}]}, "structure": {"cell": {"a": 5.757, "b": 5.746, "c": 9.866, "beta": 125.54}, "sites": [["Sr", "4e", 0.2436, 0.0219, 0.7497], ["Hf", "2a", 0, 0, 0], ["Mo", "2d", 0.5, 0, 0.5], ["O", "4e", 0.1853, 0.2256, 0.4643], ["O", "4e", 0.247, 0.7288, 0.4671], ["O", "4e", 0.3182, 0.0103, 0.2542]], "relaxed_in": "r²SCAN+U (U = 2.7 eV on Mo)", "starting_structure": "a calculated one from the Alexandria database"}, "ground_state": {"method": "r²SCAN+U", "program": "dft", "energy_above_hull_meV_per_atom": 7, "magnetic_order": "antiferromagnetic"}, "notes_on_the_results": {"notes": ["They are fitted to E = −Σ J e·e over pairs of unit vectors, so a positive J favours parallel spins. There are 6 couplings, out to 8.1 Å, which take in those of longer bonds. The fit misses the energies by 0.26 meV per spin, where those energies span 22 meV per spin. So large a misfit could hide weak couplings that matter, so the results are rough. One of the orders lies 2.1 meV per spin below the calculated order.", "All of one atom's couplings add up to: Mo +10.0 meV. In such a sum each counts as positive where it favours this order. In the model, parallel spins lie 7.1 meV per spin above this order, with the structure held.", "Cooled in UppASD, the model ends in another collinear order, 1.7 meV per spin below this order. That gain is 25.7% of the cooled state's energy. In that state the Mo–Mo pairs at 5.71 Å that are opposed in this order have a mean cosine of 0.00, and the Mo–Mo pairs at 5.71 Å that are parallel in this order have a mean cosine of 0.00.", "In a classical Monte Carlo (UppASD) the cooled state orders at 31 K, against 52 K in mean field. Since that state isn't the collinear order that was calculated, neither of its temperatures is given as a value. In one direction its order has next to no stiffness, since its layers or chains are hardly coupled or since couplings cancel, and a lone layer or chain of such spins never quite orders. So the Monte Carlo's figure is only an estimate: the temperature at which the order spreads across the finite sample that was simulated, or across one of its layers. Whether and where the real crystal orders would depend on its anisotropy and on quantum fluctuations, which are left out."]}, "run_times": {"this_property": ["r²SCAN+U single point, 16 runs (spin-polarised): from 15 s (20 atoms, 36 k-points) to 49 s (40 atoms, 16 k-points) on 16 vCPUs (AMD EPYC), summing to 7.9 min.", "r²SCAN+U single point (20 atoms, 36 k-points, spin-polarised): 36 s on 4 vCPUs (AMD EPYC).", "UppASD, classical Heisenberg Monte Carlo temperature scan with the model's ground state (4 spins and 32 couplings per cell, supercells of some thousands of spins): 38 s on 16 vCPUs (AMD EPYC).", "Together these used 2.3 vCPU-hours."]}}